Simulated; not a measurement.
{"step": "the O vacancy + H₂ → 2 H on its cations", "site": "a vacancy of O", "place": "1.1 Å into the amorphous HfO₂ from interface 1, monolayer MoS₂ under amorphous HfO₂", "stack": "amorphous HfO₂ on monolayer MoS₂", "series": ["the reactions of one O vacancy (at O160, a vacancy of O) in a stack of amorphous HfO₂ on monolayer MoS₂, by the reagent", "the step the O vacancy + H₂ → 2 H on its cations, at the O vacancy of amorphous HfO₂ in a stack of amorphous HfO₂ on monolayer MoS₂, by its depth at interface 1, monolayer MoS₂ under amorphous HfO₂", "the O vacancy + H₂ → 2 H on its cations, at the vacancy that O160 leaves in a stack of amorphous HfO₂ on monolayer MoS₂, and in stacks of the same bonding, by the sheet's metal"], "model": "The clean cell has 198 atoms and is 12.7 × 11.0 Å in the plane. It repeats 6 Å of monolayer MoS₂ and 13 Å of amorphous HfO₂, with no vacuum. The periodic stack alternates unstrained monolayer MoS₂ with amorphous HfO₂, whose outermost O atoms are 11 Å apart, across van der Waals gaps. One S atom has a weak bond of 2.9 Å to an exposed Hf. The oxide's faces have 2.9 hydroxyl groups per nm². The oxide was melted and quenched alone, between flat walls, on the learned potential NEP89, and then annealed on the learned potential PET-MAD, while a restraint kept the film from polarising along the normal. This one was chosen from 8 that r²SCAN+rVV10 relaxed, by their energies, gaps, built-in fields and odd coordinations. r²SCAN+rVV10 aged it by keeping whichever of 252 local disturbances lowered it without ordering the glass further, and relaxed its atoms and its period. It is one model of many possible local structures.", "method": "Plane-wave PAW DFT in our DFT code, with waves that fade out about a cutoff of 510 eV and end at 561, the one k-point (¼, ¼, ¼) and 0.01 eV of Gaussian smearing. A model of springs sketched routes for this step, with its possible partners and the sides from which they meet. A learned potential followed those, and proposed 2 routes. The meta-GGA r²SCAN took a single point at each one's top, and relaxed the ends of each, with all atoms free in a fixed lattice. It ran a climbing-image nudged elastic band of five inner images on 1 of them. The values in the screened hybrid HSE06, the double range-separated hybrid HISS and the GGA RPBE are single points on r²SCAN's structures. In this stack r²SCAN has rVV10 and HSE06 has D3(BJ), and the others have no dispersion. The periodic images of each stage's fitted dipole are removed by this study's own model of layered dielectrics. In the model that corrects for periodic images, the sheet has its bulk crystal's permittivities over one layer's spacing, and a further 0.6 Å of vacuum, with smoothed edges, parts it from the insulator on each side. That width was fitted to the far atoms' potentials in 58 charged states of such stacks with glasses, and in five with h-BN. Every functional's start, top and end were solved with a search for lower electronic states. This is one step at one site of one model, and another mechanism can be lower. The energies have no vibrations, tunnelling or temperature.", "known_errors": "Against 10 measured activation energies of H₂'s reaction with dangling bonds and of the H's loss, with zero-point terms, HSE06 was 0.35 eV off on average (16% of their size). That missed our marks, but beat predicting no change between like cases. The others' mean misses were: HISS 0.36 eV (17%), r²SCAN 0.39 eV (18%). At the Si and Ge of a channel, its barriers counted from H₂ in the gas were on average 0.33 eV too low (21%), and its energies to free an H atom 0.48 eV too high (18%). Some of the measured barriers count from H₂ dissolved in the oxide, which could move that first error by 0.1 eV (6%) either way. Those are all in Si, SiGe, SiC or SiO₂, and no other material's, passivant's or step's energy was checked. In 162 cases drawn at random, a wider search from another seed found a top over 0.1 eV lower in r²SCAN for 11, by up to 1.05 eV (65% of its barrier). In 124 cases, VASP's r²SCAN barrier on the same structures differed by 0.01 eV on average (0.9%).", "notes": ["In r²SCAN the program warned that the band's images may be in different electronic states.", "The hybrids' values are single points on r²SCAN's path.", "In HSE06 and HISS the start has an electron in the stack's own bands, or on atoms further from the site. Its energy then may depend on this thin cell, so no barrier or reaction energy uses it.", "In HSE06 and HISS the top has an electron in the stack's own bands, or on atoms further from the site. Its energy then may depend on this thin cell, so no barrier or reaction energy uses it.", "In r²SCAN and RPBE the start has two electrons in the stack's own bands, or on atoms further from the site. Its energy then may depend on this thin cell, so no barrier or reaction energy uses it.", "In r²SCAN and RPBE the top has two electrons in the stack's own bands, or on atoms further from the site. Its energy then may depend on this thin cell, so no barrier or reaction energy uses it."], "conventions": "The reaction energy is the end's less the start's. Each is this route's own local minimum, with the reactants or the products side by side, and their lowest form can lie well under it. Atoms keep their numbers in the clean stack, but for added ones and the site's own H, which follow those, and z runs across the layers. Each near atom is given in one periodic image, so a bond may cross the cell's edge. An IAO charge is an atom's charge in our DFT code's intrinsic atomic orbitals.", "bonds_in_r²SCAN": {"broken": ["Hf69–O95", "Hf75–O99", "Hf75–O132", "H199–H200"], "formed": ["Hf69–H199", "Hf75–O95", "Hf75–H199"]}, "paths": {"r²SCAN": {"distance_along_it_angstrom": [0.0, 0.09, 2.3, 4.01, 6.19, 7.11, 9.45], "uncorrected_energy_eV": [0.0, 0.0, 0.45, -0.22, -0.19, -0.1, -0.27], "lengths_angstrom": {"Hf69–O95": [2.66, 2.66, 2.77, 2.85, 2.83, 2.91, 3.0], "Hf69–H199": [2.34, 2.34, 2.11, 1.99, 1.99, 1.99, 2.02], "Hf69–H200": [2.27, 2.27, 2.38, 3.07, 2.85, 2.08, 1.91], "Hf75–O95": [3.1, 3.1, 2.22, 2.26, 2.27, 2.29, 2.26], "Hf75–O99": [2.37, 2.37, 3.16, 3.33, 3.3, 3.27, 3.34], "Hf75–O132": [2.17, 2.17, 3.03, 3.25, 3.23, 3.18, 3.26], "Hf75–H199": [3.34, 3.33, 2.55, 2.03, 2.02, 1.96, 1.98], "H199–H200": [0.77, 0.77, 0.87, 2.0, 2.03, 1.96, 2.15]}}}, "hydrogen's_vibrations_in_r²SCAN": {"moving_atoms_with_all_others_held": ["H199", "H200"], "harmonic_modes_per_cm": {"start": [314, 379, 472, 683, 963, 4022], "top": [438, 499, 772, 795, 1185, 2347], "end": [414, 621, 789, 1182, 1389, 1500]}, "note": "The top's unstable mode needs atoms that are held here, so it isn't among these, and the top's zero-point term keeps a mode too many.", "zero_point_energy_to_add_eV": {"barrier": {"H": -0.049, "D": -0.035}, "reverse_barrier": {"H": 0.009, "D": 0.006}, "reaction_energy": {"H": -0.058, "D": -0.041}}}, "electrons_in_HSE06": {"gap of monolayer MoS₂, eV": 2.12, "start": {"iao_charges": {"H199": 0.03, "H200": 0.06, "Hf69": 1.57, "Hf75": 1.51}, "hirshfeld_spins": {"Mo48": 0.31, "Mo29": 0.3, "Mo1": -0.24, "Mo45": -0.15}}, "top": {"iao_charges": {"H199": -0.11, "H200": 0.06, "Hf69": 1.5, "Hf75": 1.44}, "hirshfeld_spins": {"Mo17": -0.43, "Mo29": -0.26, "Mo6": 0.15, "Mo45": 0.11}}, "end": {"iao_charges": {"H199": -0.28, "H200": -0.35, "Hf69": 1.43, "Hf75": 1.4}, "localised orbitals over the valence edge of monolayer MoS₂": [{"eV": 0.7, "spin": "both", "filling": 1.0, "largest_shares": {"H200": 0.45}}]}}, "ends_in_r²SCAN": {"start": [{"atom": "H199", "bonds_angstrom": {"H200": 0.766}}, {"atom": "H200", "bonds_angstrom": {"H199": 0.766, "Hf69": 2.272}, "bond_angles_degrees": [85.3]}, {"atom": "Hf69", "bonds_angstrom": {"O129": 1.922, "O124": 2.108, "O190": 2.119, "O178": 2.144, "O166": 2.209, "H200": 2.272, "O95": 2.656}}, {"atom": "Hf75", "bonds_angstrom": {"O128": 1.93, "O166": 1.999, "O143": 2.075, "O139": 2.117, "O132": 2.166, "O99": 2.373}}], "end": [{"atom": "H199", "bonds_angstrom": {"Hf75": 1.984, "Hf69": 2.021}, "bond_angles_degrees": [106.7]}, {"atom": "H200", "bonds_angstrom": {"Hf69": 1.908}}, {"atom": "Hf69", "bonds_angstrom": {"H200": 1.908, "H199": 2.021, "O190": 2.129, "O129": 2.132, "O124": 2.137, "O178": 2.155, "O166": 2.251}}, {"atom": "Hf75", "bonds_angstrom": {"O128": 1.954, "O166": 1.979, "H199": 1.984, "O143": 2.036, "O139": 2.099, "O95": 2.26}}]}, "near_atoms_in_r²SCAN_angstrom": {"start": {"H200": [0.23, 0.42, 0.48], "H199": [-0.52, 0.41, 0.37], "S7": [1.44, -0.49, -1.81], "Hf69": [-0.18, -1.18, 2.05], "S2": [-1.78, -0.5, -1.77], "O124": [1.84, -0.64, 1.81], "S10": [-0.17, 2.27, -1.78], "O183": [1.96, 2.09, 1.33], "O95": [-0.11, 1.24, 3.15], "Hf75": [-3.1, 1.24, 2.33], "Hf77": [0.2, 2.83, 1.89], "O178": [0.97, -2.89, 1.48], "O139": [-1.86, 2.61, 1.31], "O166": [-2.16, -0.47, 2.74], "Mo6": [-0.19, -1.4, -3.34], "S27": [-0.17, -3.25, -1.79], "O190": [-1.39, -2.85, 1.58], "O128": [-4.21, 0.74, 0.82], "O129": [-0.13, -1.61, 3.92], "Hf73": [2.71, -2.56, 2.37], "O143": [-2.42, 2.63, 3.71], "Hf63": [-0.05, -4.53, 2.21], "Hf83": [-2.13, -1.22, 4.72], "Hf70": [-5.46, -0.72, 0.82], "Hf74": [-2.96, 4.16, 2.17], "O99": [-4.61, 3.06, 2.08], "O132": [-4.54, 1.25, 3.94]}, "top, those over 0.1 Å from the start": {"H200": [0.0, 0.0, 0.0], "H199": [-0.6, 0.21, 0.59], "S7": [1.19, -0.33, -1.67], "Hf69": [-0.12, -1.32, 1.97], "S2": [-1.9, -0.38, -1.82], "S10": [-0.28, 2.4, -1.79], "O183": [2.05, 2.02, 1.32], "O95": [-0.29, 1.25, 2.98], "Hf75": [-2.37, 1.12, 2.19], "Hf77": [0.35, 2.92, 1.77], "O178": [1.06, -3.0, 1.43], "O139": [-1.69, 2.82, 1.19], "O166": [-2.09, -0.74, 2.79], "Mo6": [-0.25, -1.24, -3.36], "S27": [-0.29, -3.11, -1.82], "O190": [-1.32, -3.01, 1.55], "O128": [-3.82, 0.71, 0.96], "O129": [-0.03, -1.72, 3.89], "O143": [-2.55, 2.51, 3.59], "Hf83": [-2.06, -1.36, 4.75], "Hf70": [-5.22, -0.63, 1.01], "Hf74": [-3.12, 4.07, 2.09], "O99": [-4.81, 3.11, 1.95], "O132": [-4.7, 1.35, 4.1]}, "end, those over 0.1 Å from the start": {"H200": [-0.18, -1.38, -0.16], "H199": [-0.85, 0.38, 0.88], "S7": [1.37, -0.4, -1.81], "Hf69": [-0.19, -1.33, 1.75], "O95": [-0.3, 1.35, 3.09], "Hf75": [-2.29, 1.08, 2.05], "Hf77": [0.32, 2.93, 1.8], "O178": [1.05, -3.06, 1.41], "O139": [-1.69, 2.89, 1.17], "O166": [-2.12, -0.76, 2.75], "Mo6": [-0.2, -1.31, -3.39], "S27": [-0.2, -3.13, -1.82], "O190": [-1.36, -3.09, 1.53], "O128": [-3.85, 0.73, 0.93], "O129": [-0.08, -1.78, 3.83], "O143": [-2.65, 2.46, 3.5], "Hf83": [-2.04, -1.36, 4.69], "Hf70": [-5.23, -0.63, 1.06], "Hf74": [-3.17, 4.02, 2.1], "O99": [-4.91, 3.15, 1.9], "O132": [-4.79, 1.36, 4.12]}}, "other_routes_in_r²SCAN": ["Its start relaxed to quite another structure."], "run_times": ["r²SCAN relaxation in our DFT code (198 atoms): 98 s on 16 vCPUs (AMD EPYC).", "r²SCAN single point with a search for lower states in our DFT code, 5 runs (197 to 199 atoms): 454 to 1,868 s each on 16 vCPUs (AMD EPYC, AMD EPYC 9R45, Intel Xeon, Intel Xeon 6975P-C).", "sketches of the reaction's routes from a model of springs: 2 s on 2 vCPUs (AMD EPYC).", "searches for saddles and their ends with a learned potential, and not DFT (199 atoms): 54 s on one shared H100.", "r²SCAN single point in our DFT code, 2 runs (199 atoms): 60 to 96 s each on 16 vCPUs (AMD EPYC).", "r²SCAN relaxation of a reaction's end in our DFT code, 5 runs (197 to 199 atoms): 167 to 606 s each on 16 vCPUs (AMD EPYC, Intel Xeon).", "r²SCAN elastic band in our DFT code (199 atoms): 5,832 s on 16 vCPUs (Intel Xeon 6975P-C).", "HSE06 single point with a search for lower states in our DFT code, 5 runs (197 to 199 atoms): 1,496 to 6,740 s each on 32 vCPUs (AMD EPYC, Intel Xeon).", "HISS single point with a search for lower states in our DFT code, 5 runs (197 to 199 atoms): 1,613 to 17,837 s each on 32 vCPUs (AMD EPYC, Intel Xeon).", "RPBE single point with a search for lower states in our DFT code, 5 runs (197 to 199 atoms): 147 to 642 s each on 16 vCPUs (AMD EPYC, AMD EPYC 9755, Intel Xeon, Intel Xeon 6975P-C, Intel Xeon Platinum 8259CL).", "r²SCAN displacements of hydrogen in our DFT code, 3 runs (199 atoms): 437 to 522 s each on 16 vCPUs (AMD EPYC, Intel Xeon)."]}